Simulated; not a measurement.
{"series": "Crystals in P-62m with 3 Al, 3 Lu and 1+2 X in the primitive cell: Hall coefficients", "what_changes": "the element X, and at times its site or the structure's type", "about": "These values are gathered from the members' own records, and the series may have further members that aren't given here. A pair of members is compared in the methods that have both. The methods disagree on it if two put it in opposite orders, each by more than any stated margin, and it's otherwise too close to tell if one is within that margin. Signs are counted likewise. A percentage is null where the mean size is within the margin. Agreement between methods doesn't show that they're right.", "quantities": [{"quantity": "the mean weak-field Hall coefficient at 295 K, for equal mean free paths, in 1e-10 m³/C", "methods_and_checks": ["Plane-wave PAW DFT, on perfect crystals at zero pressure, some of which may really be disordered, or stable only at another pressure or temperature. The main method is r²SCAN. Every method takes the main one's 0 K lattice. The transport is semiclassical, and the scattering isn't calculated: all states are assumed to have equal paths. The mean is a third of the Hall tensor's trace, and is negative for electrons. Our Hall coefficients missed their lab check, which was fixed beforehand for equal paths. In 15 nonmagnetic compounds at room temperature, two of them silicides and none an aluminide, the main method's differed from the measured ones by a median 59%, with one sign wrong, and 5 of 14 elements' signs were wrong too. For equal times the compounds' differed by 57%, with no sign wrong. With the phonons' own scattering they differed by 39%, with no sign wrong, in the 14 that gave a value. Most of the measurements are of films or were read off figures, and three doubtful ones were left out. Other studies of three of our worst misses, which we looked for only afterwards, differ from those used by up to tenfold and lie nearer to ours, so these figures may overstate our errors up to twofold."], "members": [{"member": "LuNiAl (P-62m)", "note": "In HSE06 the program warned of a possible lower state, with a gap or unpaired spins, though true metals can get that warning too. None was searched for. For a field along at least one axis, the Hall coefficient's sign depends on the scattering. In r²SCAN its bands' parts of the mean Hall coefficient for equal paths nearly cancel, so unequal scattering could change even its sign. In r²SCAN its ρλ differs 2.4-fold between directions, so a polycrystal's Hall coefficient can lie far from this mean.", "r²SCAN": 0.593, "PBEsol": 1.22, "LAK": 0.318, "HSE06": 1.06, "r²SCAN with spin–orbit coupling": 0.811}, {"member": "LuPdAl (P-62m)", "note": "In HSE06 the program warned of a possible lower state, with a gap or unpaired spins, though true metals can get that warning too. None was searched for. In r²SCAN its bands' parts of the mean Hall coefficient for equal paths nearly cancel, so unequal scattering could change even its sign. In r²SCAN its ρλ differs 2.3-fold between directions, so a polycrystal's Hall coefficient can lie far from this mean.", "r²SCAN": 0.638, "PBEsol": 0.956, "LAK": 0.561, "HSE06": 0.669, "r²SCAN with spin–orbit coupling": 0.684}, {"member": "LuAuAl (P-62m)", "note": "In HSE06 the program warned of a possible lower state, with a gap or unpaired spins, though true metals can get that warning too. None was searched for. In r²SCAN its ρλ differs 2-fold between directions, so a polycrystal's Hall coefficient can lie far from this mean.", "r²SCAN": 4.5, "PBEsol": 4.58, "LAK": 4.2, "HSE06": 4.59, "r²SCAN with spin–orbit coupling": 4.45}], "agreement": {"margin": 0.05, "all methods": {"on_each_member's_sign": {"agree": 3, "disagree": 0}, "on_each_pair's_order": {"agree": 2, "disagree": 1}}, "PBEsol against r²SCAN": {"on_each_member's_sign": {"agree": 3, "disagree": 0}, "on_each_pair's_order": {"agree": 2, "disagree": 0, "too_close_to_tell": 1}, "mean_difference": 0.342, "mean_absolute_difference_as_percent_of_the_mean_size": 17.9, "mean_absolute_difference_in_changes_between_members_as_percent_of_their_mean_size": 14.0}, "LAK against r²SCAN": {"on_each_member's_sign": {"agree": 3, "disagree": 0}, "on_each_pair's_order": {"agree": 2, "disagree": 0, "too_close_to_tell": 1}, "mean_difference": -0.217, "mean_absolute_difference_as_percent_of_the_mean_size": 11.4, "mean_absolute_difference_in_changes_between_members_as_percent_of_their_mean_size": 5.7}, "HSE06 against r²SCAN": {"on_each_member's_sign": {"agree": 3, "disagree": 0}, "on_each_pair's_order": {"agree": 2, "disagree": 0, "too_close_to_tell": 1}, "mean_difference": 0.196, "mean_absolute_difference_as_percent_of_the_mean_size": 10.3, "mean_absolute_difference_in_changes_between_members_as_percent_of_their_mean_size": 11.2}, "r²SCAN with spin–orbit coupling against r²SCAN": {"on_each_member's_sign": {"agree": 3, "disagree": 0}, "on_each_pair's_order": {"agree": 2, "disagree": 0, "too_close_to_tell": 1}, "mean_difference": 0.0713, "mean_absolute_difference_as_percent_of_the_mean_size": 5.5, "mean_absolute_difference_in_changes_between_members_as_percent_of_their_mean_size": 6.9}}}, {"quantity": "the mean weak-field Hall coefficient at 295 K, for equal relaxation times, in 1e-10 m³/C", "methods_and_checks": ["Plane-wave PAW DFT, on perfect crystals at zero pressure, some of which may really be disordered, or stable only at another pressure or temperature. The main method is r²SCAN. Every method takes the main one's 0 K lattice. The transport is semiclassical, and the scattering isn't calculated: all states are assumed to have equal times. The mean is a third of the Hall tensor's trace, and is negative for electrons. Our Hall coefficients missed their lab check, which was fixed beforehand for equal paths. In 15 nonmagnetic compounds at room temperature, two of them silicides and none an aluminide, the main method's differed from the measured ones by a median 59%, with one sign wrong, and 5 of 14 elements' signs were wrong too. For equal times the compounds' differed by 57%, with no sign wrong. With the phonons' own scattering they differed by 39%, with no sign wrong, in the 14 that gave a value. Most of the measurements are of films or were read off figures, and three doubtful ones were left out. Other studies of three of our worst misses, which we looked for only afterwards, differ from those used by up to tenfold and lie nearer to ours, so these figures may overstate our errors up to twofold."], "members": [{"member": "LuNiAl (P-62m)", "note": "In HSE06 the program warned of a possible lower state, with a gap or unpaired spins, though true metals can get that warning too. None was searched for. For a field along at least one axis, the Hall coefficient's sign depends on the scattering. In r²SCAN its bands' parts of the mean Hall coefficient for equal paths nearly cancel, so unequal scattering could change even its sign. In r²SCAN its ρλ differs 2.4-fold between directions, so a polycrystal's Hall coefficient can lie far from this mean.", "r²SCAN": 1.65, "PBEsol": 2.14, "LAK": 1.35, "HSE06": 1.74, "r²SCAN with spin–orbit coupling": 1.93}, {"member": "LuPdAl (P-62m)", "note": "In HSE06 the program warned of a possible lower state, with a gap or unpaired spins, though true metals can get that warning too. None was searched for. In r²SCAN its bands' parts of the mean Hall coefficient for equal paths nearly cancel, so unequal scattering could change even its sign. In r²SCAN its ρλ differs 2.3-fold between directions, so a polycrystal's Hall coefficient can lie far from this mean.", "r²SCAN": 1.9, "PBEsol": 2.44, "LAK": 1.61, "HSE06": 1.83, "r²SCAN with spin–orbit coupling": 2.04}, {"member": "LuAuAl (P-62m)", "note": "In HSE06 the program warned of a possible lower state, with a gap or unpaired spins, though true metals can get that warning too. None was searched for. In r²SCAN its ρλ differs 2-fold between directions, so a polycrystal's Hall coefficient can lie far from this mean.", "r²SCAN": 6.67, "PBEsol": 7.38, "LAK": 6.01, "HSE06": 6.45, "r²SCAN with spin–orbit coupling": 7.42}], "agreement": {"margin": 0.05, "all methods": {"on_each_member's_sign": {"agree": 3, "disagree": 0}, "on_each_pair's_order": {"agree": 3, "disagree": 0}}, "PBEsol against r²SCAN": {"on_each_member's_sign": {"agree": 3, "disagree": 0}, "on_each_pair's_order": {"agree": 3, "disagree": 0}, "mean_difference": 0.58, "mean_absolute_difference_as_percent_of_the_mean_size": 17.0, "mean_absolute_difference_in_changes_between_members_as_percent_of_their_mean_size": 4.4}, "LAK against r²SCAN": {"on_each_member's_sign": {"agree": 3, "disagree": 0}, "on_each_pair's_order": {"agree": 3, "disagree": 0}, "mean_difference": -0.417, "mean_absolute_difference_as_percent_of_the_mean_size": 12.2, "mean_absolute_difference_in_changes_between_members_as_percent_of_their_mean_size": 7.4}, "HSE06 against r²SCAN": {"on_each_member's_sign": {"agree": 3, "disagree": 0}, "on_each_pair's_order": {"agree": 3, "disagree": 0}, "mean_difference": -0.0667, "mean_absolute_difference_as_percent_of_the_mean_size": 3.7, "mean_absolute_difference_in_changes_between_members_as_percent_of_their_mean_size": 6.2}, "r²SCAN with spin–orbit coupling against r²SCAN": {"on_each_member's_sign": {"agree": 3, "disagree": 0}, "on_each_pair's_order": {"agree": 3, "disagree": 0}, "mean_difference": 0.39, "mean_absolute_difference_as_percent_of_the_mean_size": 11.4, "mean_absolute_difference_in_changes_between_members_as_percent_of_their_mean_size": 12.2}}}, {"quantity": "the transverse magnetoresistance at 295 K, in 10 T and for a path of 10 nm, in %", "methods_and_checks": ["Plane-wave PAW DFT, on perfect crystals at zero pressure, some of which may really be disordered, or stable only at another pressure or temperature. The main method is r²SCAN. Every method takes the main one's 0 K lattice. The transport is semiclassical, and the scattering isn't calculated: all states are assumed to have equal paths. It's a mean over three axes at right angles, and has no lab check."], "members": [{"member": "LuNiAl (P-62m)", "note": "In HSE06 the program warned of a possible lower state, with a gap or unpaired spins, though true metals can get that warning too. None was searched for.", "r²SCAN": 2.6, "PBEsol": 2.5, "LAK": 2.5, "HSE06": 2.3, "r²SCAN with spin–orbit coupling": 2.4}, {"member": "LuPdAl (P-62m)", "note": "In HSE06 the program warned of a possible lower state, with a gap or unpaired spins, though true metals can get that warning too. None was searched for.", "r²SCAN": 2.4, "PBEsol": 2.4, "LAK": 2.5, "HSE06": 2.3, "r²SCAN with spin–orbit coupling": 2.4}, {"member": "LuAuAl (P-62m)", "note": "In HSE06 the program warned of a possible lower state, with a gap or unpaired spins, though true metals can get that warning too. None was searched for.", "r²SCAN": 1.9, "PBEsol": 1.8, "LAK": 2.1, "HSE06": 1.9, "r²SCAN with spin–orbit coupling": 1.6}], "agreement": {"margin": 0.01, "all methods": {"on_each_member's_sign": {"agree": 3, "disagree": 0}, "on_each_pair's_order": {"agree": 2, "disagree": 0, "too_close_to_tell": 1}}, "PBEsol against r²SCAN": {"on_each_member's_sign": {"agree": 3, "disagree": 0}, "on_each_pair's_order": {"agree": 3, "disagree": 0}, "mean_difference": -0.0667, "mean_absolute_difference_as_percent_of_the_mean_size": 2.9, "mean_absolute_difference_in_changes_between_members_as_percent_of_their_mean_size": 14.3}, "LAK against r²SCAN": {"on_each_member's_sign": {"agree": 3, "disagree": 0}, "on_each_pair's_order": {"agree": 2, "disagree": 0, "too_close_to_tell": 1}, "mean_difference": 0.0667, "mean_absolute_difference_as_percent_of_the_mean_size": 5.8, "mean_absolute_difference_in_changes_between_members_as_percent_of_their_mean_size": 42.9}, "HSE06 against r²SCAN": {"on_each_member's_sign": {"agree": 3, "disagree": 0}, "on_each_pair's_order": {"agree": 2, "disagree": 0, "too_close_to_tell": 1}, "mean_difference": -0.133, "mean_absolute_difference_as_percent_of_the_mean_size": 5.8, "mean_absolute_difference_in_changes_between_members_as_percent_of_their_mean_size": 42.9}, "r²SCAN with spin–orbit coupling against r²SCAN": {"on_each_member's_sign": {"agree": 3, "disagree": 0}, "on_each_pair's_order": {"agree": 2, "disagree": 0, "too_close_to_tell": 1}, "mean_difference": -0.167, "mean_absolute_difference_as_percent_of_the_mean_size": 7.2, "mean_absolute_difference_in_changes_between_members_as_percent_of_their_mean_size": 42.9}}}]}